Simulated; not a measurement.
{"formula": "TiFe14Ga", "space_group": "Cmmm", "property": "plasma frequency and Fermi velocity", "method": {"name": "r²SCAN", "program": "The DFT code and BoltzTraP2 26.3.1", "known_error": "In our tests on 28 metals, its plasma frequencies missed the measured ones by 13% in the median and were mostly too high, most of all in the magnets Fe and FeSn, at 1.7 and 2.6 times the measured."}, "notes": ["BoltzTraP2 interpolated the bands from 1281 irreducible k-points. The sums over the Fermi surface are at 300 K, without spin–orbit coupling. The plasma frequency is Drude's, unscreened. All electrons are taken to have one mean free path λ, which isn't calculated. Correlations that make electrons heavier are left out.", "These are the figures of the magnetic order that is given, and can change much with that order.", "The remaining notes are on the crystal's structure and ground state.", "r²SCAN puts the magnetic metals Cr, Fe and Co too low in energy beside many of their compounds, so one that has been made can seem unstable, most of all where that element is among its competing phases.", "r²SCAN can give a metal moments that are too large, or that the real one lacks, and can choose the wrong order."], "structure": {"cell": {"a": 5.81, "b": 8.154, "c": 8.12}, "sites": [["Ti", "2a", 0, 0, 0], ["Fe", "2c", 0.5, 0, 0.5], ["Fe", "2d", 0, 0, 0.5], ["Fe", "4e", 0.25, 0.25, 0], ["Fe", "4f", 0.25, 0.25, 0.5], ["Fe", "8n", 0, 0.2516, 0.2507], ["Fe", "8o", 0.2491, 0, 0.2576], ["Ga", "2b", 0.5, 0, 0]], "relaxed_in": "r²SCAN", "starting_structure": "a calculated one from the Alexandria database"}, "values": {"plasma_frequency_eV": 4.12, "rms_fermi_velocity_1e5_m_per_s": 3.79, "resistivity_times_mean_free_path_1e-16_ohm_m2": 12.9, "lowest_plasma_frequency_eV": 3.99, "highest_plasma_frequency_eV": 4.32, "resistivity_times_mean_free_path_along_best_axis_1e-16_ohm_m2": 10.9, "resistivity_times_mean_free_path_along_worst_axis_1e-16_ohm_m2": 14.4, "spin_polarisation_of_current_percent": 45}, "ground_state": {"method": "r²SCAN", "program": "dft", "energy_above_hull_meV_per_atom": 11, "magnetic_order": "ferrimagnetic"}, "notes_on_the_results": {"notes": ["The plasma frequency is 4.32 eV along a, 4.05 along c and 3.99 along b, with a root mean square of 4.12.", "The resistivity times λ is 10.9 × 10⁻¹⁶ Ω m² along a, 13.9 along c and 14.4 along b, with a harmonic mean of 12.9.", "The mean plasma frequency is 3.51 eV for the majority spin and 2.15 eV for the minority spin, which add in squares. In these sums the two spins have 0.20 and 0.34 states per eV and atom, with root-mean-square velocities of 5.32 and 2.49 × 10⁵ m/s. With one relaxation time, the current's spin polarisation is 45%, in favour of the majority spin."]}, "run_times": {"this_property": ["r²SCAN single point with band energies, 15 runs (16 atoms, 1,024 k-points, spin-polarised): from 58 s (bands at 78 k-points) to 2.6 min (bands at 160 k-points) on 16 vCPUs, summing to 21 min.", "BoltzTraP2, band interpolation and Boltzmann transport, 4 runs (16 atoms, 23 bands): from 7 s (78 irreducible k-points) to 22 s (1,281 irreducible k-points) on 4 vCPUs (AMD EPYC), summing to 48 s.", "Together these used 5.6 vCPU-hours."]}}